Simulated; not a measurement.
{"formula": "C6H13Cl2Fe2NO11", "space_group": "Cc", "property": "electric field gradients and quadrupole couplings", "method": {"name": "r²SCAN+U+rVV10 (U = 2.5 eV on Fe)", "program": "dft", "known_error": "In our tests on 74 crystals, none a known magnet or with a U, 83 quadrupole couplings lay typically 10% from the measured ones, but small ones can be far off, and in four salts with nearly degenerate d orbitals Fe's Mössbauer splittings were mostly 1.6 to 3 times too large."}, "notes": ["The gradients are for atoms at rest. Vzz is the tensor's principal value of largest size. A coupling is the size of eQVzz/h, for the isotope's tabulated quadrupole moment Q (Stone, IAEA, INDC(NDS)-0833, 2021). A site's number counts its element's sites in the structure's order.", "The gradients are those of the magnetic state, whose order, uneven filling of the orbitals or slight distortion can give a site a gradient or an asymmetry that the structure's symmetry forbids. Where it makes a site's atoms differ, the largest is given. An NQR line leaves out the hyperfine field of that order, which would split it.", "Our tests had no ²H, and no ¹⁴N in a molecule. Where water or a CH₃, NH₃ or NH₄ group turns, a measured coupling is an average, and can be far smaller.", "The remaining notes are on the crystal's structure and ground state.", "In our tests on oxides, the gap in r²SCAN with a U missed measured ones by 0.5 eV on average, and was about as often too wide as too narrow.", "r²SCAN+U+rVV10 can choose the wrong magnetic order, or give one to a crystal that really has none."], "caution": "Some of these results are doubtful; see the notes after them.", "values": {"sites": {"N": {"Vzz_1e21_V_per_m2": 1.76, "asymmetry": 0.3, "isotope": "14N", "quadrupole_coupling_size_MHz": 0.869, "highest_NQR_line_MHz": 0.716}, "H1": {"Vzz_1e21_V_per_m2": 2.71, "asymmetry": 0.08, "isotope": "2H", "quadrupole_coupling_size_MHz": 0.187, "highest_NQR_line_MHz": 0.144}, "H2": {"Vzz_1e21_V_per_m2": 2.78, "asymmetry": 0.04, "isotope": "2H", "quadrupole_coupling_size_MHz": 0.192, "highest_NQR_line_MHz": 0.146}, "H3": {"Vzz_1e21_V_per_m2": 3.92, "asymmetry": 0.11, "isotope": "2H", "quadrupole_coupling_size_MHz": 0.271, "highest_NQR_line_MHz": 0.211}, "H4": {"Vzz_1e21_V_per_m2": 2.91, "asymmetry": 0.02, "isotope": "2H", "quadrupole_coupling_size_MHz": 0.201, "highest_NQR_line_MHz": 0.152}, "H5": {"Vzz_1e21_V_per_m2": 2.93, "asymmetry": 0.11, "isotope": "2H", "quadrupole_coupling_size_MHz": 0.203, "highest_NQR_line_MHz": 0.157}, "H6": {"Vzz_1e21_V_per_m2": 2.79, "asymmetry": 0.03, "isotope": "2H", "quadrupole_coupling_size_MHz": 0.192, "highest_NQR_line_MHz": 0.146}, "H7": {"Vzz_1e21_V_per_m2": 2.83, "asymmetry": 0.03, "isotope": "2H", "quadrupole_coupling_size_MHz": 0.195, "highest_NQR_line_MHz": 0.148}, "H8": {"Vzz_1e21_V_per_m2": 2.79, "asymmetry": 0.04, "isotope": "2H", "quadrupole_coupling_size_MHz": 0.193, "highest_NQR_line_MHz": 0.147}, "H9": {"Vzz_1e21_V_per_m2": 4.07, "asymmetry": 0.1, "isotope": "2H", "quadrupole_coupling_size_MHz": 0.281, "highest_NQR_line_MHz": 0.218}, "H10": {"Vzz_1e21_V_per_m2": 3.92, "asymmetry": 0.1, "isotope": "2H", "quadrupole_coupling_size_MHz": 0.271, "highest_NQR_line_MHz": 0.209}, "H11": {"Vzz_1e21_V_per_m2": 2.68, "asymmetry": 0.07, "isotope": "2H", "quadrupole_coupling_size_MHz": 0.185, "highest_NQR_line_MHz": 0.142}, "H12": {"Vzz_1e21_V_per_m2": 2.55, "asymmetry": 0.03, "isotope": "2H", "quadrupole_coupling_size_MHz": 0.176, "highest_NQR_line_MHz": 0.133}, "H13": {"Vzz_1e21_V_per_m2": 3.1, "asymmetry": 0.13, "isotope": "2H", "quadrupole_coupling_size_MHz": 0.214, "highest_NQR_line_MHz": 0.168}, "Fe1": {"Vzz_1e21_V_per_m2": -3.27, "asymmetry": 0.38}, "Fe2": {"Vzz_1e21_V_per_m2": 1.61, "asymmetry": 0.39}, "C1": {"Vzz_1e21_V_per_m2": 3.64, "asymmetry": 0.3}, "C2": {"Vzz_1e21_V_per_m2": 3.83, "asymmetry": 0.35}, "C3": {"Vzz_1e21_V_per_m2": 0.99, "asymmetry": 0.32}, "C4": {"Vzz_1e21_V_per_m2": 3.59, "asymmetry": 0.28}, "C5": {"Vzz_1e21_V_per_m2": 3.69, "asymmetry": 0.34}, "C6": {"Vzz_1e21_V_per_m2": 4.15, "asymmetry": 0.15}, "O1": {"Vzz_1e21_V_per_m2": -10.4, "asymmetry": 0.62, "isotope": "17O", "quadrupole_coupling_size_MHz": 6.44, "highest_NQR_line_MHz": 1.81}, "O2": {"Vzz_1e21_V_per_m2": -9.03, "asymmetry": 0.79, "isotope": "17O", "quadrupole_coupling_size_MHz": 5.59, "highest_NQR_line_MHz": 1.53}, "O3": {"Vzz_1e21_V_per_m2": -10.1, "asymmetry": 0.79, "isotope": "17O", "quadrupole_coupling_size_MHz": 6.24, "highest_NQR_line_MHz": 1.71}, "O4": {"Vzz_1e21_V_per_m2": -10.1, "asymmetry": 0.72, "isotope": "17O", "quadrupole_coupling_size_MHz": 6.25, "highest_NQR_line_MHz": 1.73}, "O5": {"Vzz_1e21_V_per_m2": -9.83, "asymmetry": 0.89, "isotope": "17O", "quadrupole_coupling_size_MHz": 6.09, "highest_NQR_line_MHz": 1.64}, "O6": {"Vzz_1e21_V_per_m2": -9.78, "asymmetry": 0.89, "isotope": "17O", "quadrupole_coupling_size_MHz": 6.06, "highest_NQR_line_MHz": 1.63}, "O7": {"Vzz_1e21_V_per_m2": -10.4, "asymmetry": 0.63, "isotope": "17O", "quadrupole_coupling_size_MHz": 6.46, "highest_NQR_line_MHz": 1.82}, "O8": {"Vzz_1e21_V_per_m2": -13.2, "asymmetry": 0.86, "isotope": "17O", "quadrupole_coupling_size_MHz": 8.17, "highest_NQR_line_MHz": 2.21}, "O9": {"Vzz_1e21_V_per_m2": 9.33, "asymmetry": 0.97, "isotope": "17O", "quadrupole_coupling_size_MHz": 5.77, "highest_NQR_line_MHz": 1.53}, "O10": {"Vzz_1e21_V_per_m2": -10.5, "asymmetry": 0.6, "isotope": "17O", "quadrupole_coupling_size_MHz": 6.53, "highest_NQR_line_MHz": 1.84}, "O11": {"Vzz_1e21_V_per_m2": -13.8, "asymmetry": 0.83, "isotope": "17O", "quadrupole_coupling_size_MHz": 8.56, "highest_NQR_line_MHz": 2.33}, "Cl1": {"Vzz_1e21_V_per_m2": 8.98, "asymmetry": 0.28, "Vzz_axis": "towards a neighbouring Fe", "isotope": "35Cl", "quadrupole_coupling_size_MHz": 17.7, "highest_NQR_line_MHz": 8.99}, "Cl2": {"Vzz_1e21_V_per_m2": 8.94, "asymmetry": 0.1, "Vzz_axis": "towards a neighbouring Fe", "isotope": "35Cl", "quadrupole_coupling_size_MHz": 17.7, "highest_NQR_line_MHz": 8.85}}}, "structure": {"cell": {"a": 9.024, "b": 14.482, "c": 12.971, "beta": 113}, "sites": [["N", "4a", 0.0027, 0.1112, 0.0004], ["H", "4a", 0.0353, 0.2426, 0.9464], ["H", "4a", -0.0108, 0.0725, 0.9306], ["H", "4a", 0.072, 0.0583, 0.3749], ["H", "4a", 0.1231, 0.1113, 0.0513], ["H", "4a", 0.161, 0.4273, 0.5591], ["H", "4a", 0.1924, 0.323, 0.4045], ["H", "4a", 0.2424, 0.2194, 0.3548], ["H", "4a", 0.2796, 0.3262, 0.3034], ["H", "4a", 0.3285, 0.5516, 0.5856], ["H", "4a", 0.389, 0.4217, 0.8404], ["H", "4a", 0.4469, 0.2588, 0.5464], ["H", "4a", 0.4403, 0.4223, 0.5416], ["H", "4a", 0.3909, 0.4873, 0.6931], ["Fe", "4a", 0.0325, 0.2988, 0.6205], ["Fe", "4a", 0.4083, 0.0395, 0.8999], ["C", "4a", 0.0589, 0.4296, 0.7912], ["C", "4a", 0.1655, 0.1677, 0.7912], ["C", "4a", 0.2804, 0.2906, 0.3778], ["C", "4a", 0.2905, 0.1833, 0.7399], ["C", "4a", 0.3783, 0.0847, 0.2238], ["C", "4a", 0.4462, 0.2916, 0.4706], ["O", "4a", 0.0374, 0.2124, 0.7512], ["O", "4a", 0.0615, 0.3902, 0.5222], ["O", "4a", 0.098, 0.4788, 0.8774], ["O", "4a", 0.1526, 0.3908, 0.755], ["O", "4a", 0.202, 0.1101, 0.8698], ["O", "4a", 0.255, 0.2424, 0.6627], ["O", "4a", 0.2837, 0.0419, 0.2553], ["O", "4a", 0.3356, 0.4881, 0.6107], ["O", "4a", 0.3401, 0.1392, 0.1416], ["O", "4a", 0.4153, 0.1359, 0.7794], ["O", "4a", 0.4649, 0.4668, 0.8345], ["Cl", "4a", 0.344, 0.065, 0.5079], ["Cl", "4a", 0.3815, 0.307, 0.9923]], "relaxed_in": "r²SCAN+U+rVV10 (U = 2.5 eV on Fe)", "starting_structure": "a measured one from the Crystallography Open Database"}, "ground_state": {"method": "r²SCAN+U+rVV10", "program": "dft", "energy_above_hull_meV_per_atom": 101, "magnetic_order": "ferrimagnetic"}, "notes_on_the_results": {"notes": ["By Löwdin's projections, Cl1's p orbital along the axis of Vzz holds 1.77 electrons, and the two across it 1.92 each on average; Cl2's p orbital along the axis of Vzz holds 1.77 electrons, and the two across it 1.92 each on average. These counts move charge from anions to cations, so they compare only between sites with like neighbours, and to about 0.03 electron. In our tests an imbalance of under 0.2 electron followed the gradient poorly.", "Where the asymmetry is near 1, Vzz's sign and axis say little.", "The remaining notes are on the crystal's structure and ground state.", "Its opposed Fe moments are equal, as in an antiferromagnet, and it counts as ferrimagnetic only because no symmetry relates their sites."]}, "run_times": {"this_property": ["r²SCAN+U+rVV10 single point with electric field gradients (70 atoms, 63 k-points, spin-polarised): 2.6 min on 16 vCPUs (AMD EPYC).", "r²SCAN+U+rVV10 single point (70 atoms, 63 k-points, spin-polarised): 3.4 min on 16 vCPUs (AMD EPYC).", "Together these used 96 vCPU-minutes."]}}